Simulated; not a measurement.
{"step": "cyclo[CCCH2CH2CH(O)CH]* → CCH2CH2CH(O)CHC*", "face": "W(110)", "about": "Part of a network of reactions for the thermal atomic layer deposition of W on itself. The slab was cut from the crystal at rev-vdW-DF2's lattice (a = 3.172 Å), and is 6.7 Å thick, with its lowest 50% of atoms held. In rev-vdW-DF2's tests of this slab with Cl, CO and an adatom, a finer k-mesh than the energies' moved an energy of adsorption by up to 0.04 eV (2.1%), a wider cell (where the site was the same) by 0.010 eV (0.5%), and more held layers by 0.02 eV (0.8%), where the percentages are of those energies' mean size.", "method": "Plane-wave PAW DFT in our DFT code. rev-vdW-DF2 made the structures and vibrations, from starts that learned potentials proposed, and r²SCAN+rVV10, optB88-vdW and RPBE are single points on those structures. optB88-vdW is close kin to rev-vdW-DF2, so their agreement shows little, and RPBE has no dispersion, so it binds large fragments too weakly. A star marks what is adsorbed. Each fragment is alone in its cell on a clean face, where a film that grows is crowded and rough. Energies are electronic, with no zero-point energy unless they say so. The slab is W64, with its lowest 32 atoms held, in a cell of 1.14 nm² by 25 Å, with a dipole correction. Its k-mesh is 3×3 for structures and 3×3 for energies, which are extrapolated from a Gaussian smearing of 0.2 eV. Each energy had a search for lower electronic states. rev-vdW-DF2's also tested for a magnet, and the other methods have spin only where it found one. Wavenumbers are with the slab held still, so by the reduced mass the stretch of a bond to one of its atoms is too low, by up to about half where that atom is much the lighter. Reactants and products are each at their lowest found, and apart, from runs that aren't among those timed here. Atoms count as bonded within 1.22 times the sum of their covalent radii plus 0.1 Å, and hollows of different stacking aren't told apart.", "search": "The learned potential PET-MAD began 18 scans and 40 guesses with the bonds half made, and refined the lowest, which it also tried at 24 other places. Another learned potential climbed from 32 copies of the lowest tops. DFT tried 2 of the lowest paths, and a lower one may exist. Moves between sites and conformers are taken to be faster than the step. One calculator jumped between all these structures, which is the likely cause of any warning on its trajectory's energy.", "known_errors": ["Against 15 barriers of small molecules on Ru, Rh, Ir and NiAl, derived from measurements (three are those of functionals that match molecular beams, one of them RPBE), the mean absolute error was 0.41 eV (46% of the mean size) in rev-vdW-DF2, 0.50 (55%) in r²SCAN+rVV10, 0.35 (39%) in optB88-vdW and 0.16 (18%) in RPBE. On average rev-vdW-DF2 put the 7 from the gas 0.56 eV (77%) too low, the 5 splittings on the surface 0.29 eV (31%) too low and the 3 recombinations 0.28 eV (22%) too high. In rev-vdW-DF2, 29 differences between them of over 0.2 eV (0.87 on average) were 58% off, and 86% had the right sign. So rev-vdW-DF2 missed our pass mark (0.2 eV and 25%, with differences under 50% off and 85% right in sign). RPBE met it. Trends between faces are barely tested. No measured case had a halogen, a precursor or a large ligand, or was on Mo or a silicide.", "A random 162 steps were searched again on PET-MAD alone, about three times as hard and from another seed. In rev-vdW-DF2 its top was over 0.1 eV lower (about 14% of a typical barrier) in 24, and that much higher in 11. Only 10 of the lower ones were converged saddles that lead to the products, and those were at most 0.5 eV lower.", "As a test of the program alone, VASP made r²SCAN+rVV10 single points on the same structures for 1099 steps of smaller fragments without spin. Its barriers differed from our DFT code's by a mean 0.004 eV (0.6% of their mean size), and by at most 0.03."], "outcome": "The top is a saddle that was converged on DFT's forces, with a negative curvature along its mode. DFT relaxations from its two sides gave the structures before and after it. Those could stop at 0.05 eV/Å, so either may be a shelf and no true minimum.", "top_above_the_reactants_eV": {"rev-vdW-DF2": 0.8, "r²SCAN+rVV10": 0.76, "optB88-vdW": 0.81, "RPBE": 0.89, "range": "0.13 eV, 16% of their mean size (0.05 eV without RPBE)"}, "reaction_energy_eV": {"rev-vdW-DF2": -0.34, "r²SCAN+rVV10": -0.47, "optB88-vdW": -0.33, "RPBE": -0.26, "range": "0.21 eV, 60% of their mean size (0.14 eV without RPBE)", "signs": "agree"}, "rates": {"about": "By transition-state theory, at kT/h over the highest in free energy of the top and the two sides, with no tunnelling, diffusion or count of equivalent paths. Where two fragments meet, a constant is per site, and is to be multiplied by both coverages. The adsorbate's atoms vibrate harmonically on a rigid slab, with imaginary modes and those under 50 cm⁻¹ raised to that, which understates the entropy of what is loosely bound.", "°C": [200, 300, 400], "forward": {"rev-vdW-DF2_zero_point_change_to_the_top_eV": -0.07, "rev-vdW-DF2_prefactor_over_the_top_at_300_°C_per_s": "8.1e+12", "log10_rate_constant_per_s": {"rev-vdW-DF2": [5.1, 6.5, 7.5], "r²SCAN+rVV10": [5.5, 6.8, 7.8], "optB88-vdW": [4.9, 6.4, 7.4], "RPBE": [4.1, 5.7, 6.8], "range": [1.4, 1.1, 1.0], "range_without_RPBE": [0.6, 0.4, 0.4]}}, "backward": {"rev-vdW-DF2_zero_point_change_to_the_top_eV": 0.0, "rev-vdW-DF2_prefactor_over_the_top_at_300_°C_per_s": "8.7e+12", "log10_rate_constant_per_s": {"rev-vdW-DF2": [0.7, 2.9, 4.4], "r²SCAN+rVV10": [-0.2, 2.1, 3.7], "optB88-vdW": [0.7, 2.9, 4.4], "RPBE": [0.5, 2.7, 4.3], "range": [0.9, 0.8, 0.7], "range_without_RPBE": [0.9, 0.8, 0.7]}}}, "in_rev-vdW-DF2": {"apart": {"cyclo[CCCH2CH2CH(O)CH]*": "O to 2 W; C to 1 W; C to 3 W (×2)", "CCH2CH2CH(O)CHC*": "C to 3 W (×2); C to 1 W (×2); O to 2 W; H to 1 W"}, "along_the_path": {"before": {"eV_against_the_top_on_the_structures_mesh": -0.3, "parting_C6–C7_Å": 1.5, "bonded": "O to 3 W; C to 1 W; C to 3 W (×2)"}, "top": {"eV_against_the_top_on_the_structures_mesh": 0.0, "parting_C6–C7_Å": 1.94, "bonded": "O to 3 W; C to 1 W; C to 3 W (×2)"}, "after": {"eV_against_the_top_on_the_structures_mesh": -0.71, "parting_C6–C7_Å": 3.06, "bonded": "O to 3 W; C to 1 W; C to 3 W (×2)"}}, "at_the_top": {"bonds_to_the_slab_Å": {"O1–W(s)": [2.17, 2.19, 2.19], "C4–W(s)": [2.36], "C6–W(s)": [2.02, 2.24, 2.28], "C7–W(s)": [2.14, 2.17, 2.44]}, "own_bonds_Å": {"O1–C2": 1.5, "C2–C4": 1.52, "C4–C6": 1.43, "C7–C8": 1.52, "C2–C11": 1.54, "C8–C11": 1.55}, "bader_charge_e": -2.25, "bader_charges_e": {"O1": -1.12, "C2": 0.39, "C4": -0.18, "C6": -0.78, "C7": -0.77, "C8": 0.07, "C11": 0.03}, "work_function_eV": {"clean": 5.02, "with_it": 4.25}, "d_band_centre_of_the_bonded_atoms_when_clean_eV": 0.0, "largest_move_of_a_slab_atom_Å": 0.13, "wavenumbers_cm-1": "356i 139 162 212 254 281 323 336 390 439 463 491 557 599 713 717 773 832 884 906 983 997 1052 1142 1163 1184 1229 1266 1286 1307 1318 1408 1414 2920 2929 2963 2969 2978 2992", "structure_Å": "O1 0.00 0.00 1.41; C2 0.77 -0.16 2.68; H3 0.17 -0.84 3.30; C4 2.11 -0.75 2.27; H5 2.61 -1.32 3.07; C6 2.87 0.09 1.41; C7 2.46 1.99 1.45; C8 2.15 2.05 2.94; H9 1.99 3.10 3.23; H10 3.03 1.70 3.50; C11 0.90 1.23 3.34; H12 0.90 1.08 4.44; H13 -0.02 1.80 3.11; W(s) -0.38 -1.66 0.03; W(s) -1.38 0.98 0.05; W(s) 1.34 0.95 -0.05; W(s) 2.38 -1.68 0.12; W(s) 4.18 0.90 0.10; W(s) 3.23 3.46 0.06"}}, "run_times": ["a search for a fragment's poses with the learned potential PET-MAD (77 atoms): 568 s on 16 vCPUs (AMD EPYC).", "a search for a step's saddles with the learned potential PET-MAD (77 atoms): 441 s on 16 vCPUs (Intel Xeon).", "rev-vdW-DF2 search for a saddle and its ends in our DFT code, with the learned potential PET-MAD choosing the steps (77 atoms): 871 s on 16 vCPUs (AMD EPYC).", "rev-vdW-DF2 relaxation of a slab in our DFT code (64 atoms): 78 s on 16 vCPUs (Intel Xeon).", "rev-vdW-DF2 single point on a slab in our DFT code, with a search for lower electronic states, 3 runs (64 to 77 atoms): 122 to 381 s each on 16 vCPUs (AMD EPYC, Intel Xeon).", "r²SCAN+rVV10 single point on a slab in our DFT code, with a search for lower electronic states, 2 runs (64 to 77 atoms): 151 to 172 s each on 16 vCPUs (AMD EPYC).", "optB88-vdW single point on a slab in our DFT code, with a search for lower electronic states, 2 runs (64 to 77 atoms): 45 to 68 s each on 16 vCPUs (AMD EPYC).", "RPBE single point on a slab in our DFT code, with a search for lower electronic states, 2 runs (64 to 77 atoms): 29 to 55 s each on 16 vCPUs (AMD EPYC).", "searches for saddles and their ends with a learned potential, and not DFT (77 atoms): 16 s on one shared H100.", "rev-vdW-DF2 force constants of an adsorbate by finite differences in our DFT code, 3 runs (77 atoms): 1,413 to 1,988 s each on 16 vCPUs (AMD EPYC, Intel Xeon)."]}